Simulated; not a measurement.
{"formula": "BaMnIrP2", "space_group": "I-4m2", "property": "magnetic ground state among collinear orders", "method": {"name": "r²SCAN", "program": "dft", "known_error": "On metals of V to Ni other than oxides and halides in our tests, it told rightly whether a magnet has a net moment or is an antiferromagnet in 82 of 96, made strong magnets' net moments 14% too large on average, and gave moments to 13 of 22 that have no magnetic order. Its competing phases and elements may have used any of our builds. Put on one zero, their energies agreed within 0.13 meV per atom in nine of ten, but about one magnetic run in fifty ended in another state."}, "notes": ["The moments are spins alone, and a site's is that within a sphere whose radius is about 0.4 of its atom's shortest bond.", "The values with spin–orbit coupling rest on a further run, with no atom moved and the spins started along c. All the others leave it out.", "Plain r²SCAN's moments in the antiferromagnetic metals that we tested were about right where the measured ones are large, but 1 to 2 μB too high where those are about 2 μB or less. Plain r²SCAN also gives moments, small or large, to many metals that have no magnetic order."], "caution": "Some of these results are doubtful; see the notes after them.", "values": {"magnetic_order": "antiferromagnetic", "kind_of_order_is_decided_in_this_method": true, "net_moment_μB_per_formula_unit": 0.0, "site_moments_μB": {"Mn": [2.97, -2.97]}, "with_spin_orbit": {"sizes_of_spin_moments_μB": {"Mn": 2.96}}, "without_it_on_the_same_k_points": {"sizes_of_spin_moments_μB": {"Mn": 2.97}}, "list_of_orders": [{"order": "the ground state's order (spins opposed in all of the Mn–Mn pairs at 3.92 Å and half at 7.04 Å)", "energy_meV_per_magnetic_atom": -81}, {"order": "spins opposed in half of the Mn–Mn pairs at 3.92 Å and half at 7.04 Å", "energy_meV_per_magnetic_atom": -76}, {"order": "spins opposed in 3/4 of the Mn–Mn pairs at 3.92 Å and half at 7.04 Å", "energy_meV_per_magnetic_atom": -75}, {"order": "parallel spins", "energy_meV_per_magnetic_atom": 0}]}, "structure": {"cell": {"a": 3.975, "c": 12.633}, "sites": [["Ba", "2a", 0, 0, 0], ["Mn", "2c", 0, 0.5, 0.25], ["Ir", "2d", 0, 0.5, 0.75], ["P", "4e", 0, 0, 0.3493]], "relaxed_in": "r²SCAN", "starting_structure": "a calculated one from the Open Quantum Materials Database"}, "ground_state": {"method": "r²SCAN", "program": "dft", "energy_above_hull_meV_per_atom": 70}, "notes_on_the_results": {"notes": ["By their coarse meshes of k-points, the list's energies can be several meV off.", "Spins are opposed in all of the Mn–Mn pairs at 3.98 Å and in none at 5.62 Å. The spins form alternating (110) layers, 2.8 Å apart.", "This is the lowest state found from six collinear starts. The list's distances and energies, per Mn, are from rougher runs with fewer k-points, on the structure relaxed from parallel spins. With the two compared states relaxed and with the full k-points, this state lies 100 meV per Mn below parallel spins. The list leaves out further states, from +33 up."]}}